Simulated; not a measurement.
{"material": "amorphous Sc₀.₆Si₀.₄O₁.₀₃N₀.₄₄ on SiGe₃", "family": "amorphous insulators on silicon, germanium and other cubic channels", "design": {"channel": "SiGe3", "host": "Sc", "guest": "Si", "share": 0.4, "nitrogen": 0.3}, "what": "one cell of amorphous Sc₀.₆Si₀.₄O₁.₀₃N₀.₄₄", "formula": "Sc27N19O48Si18", "method": "Quenched from the melt with the learned potential PET-MAD, which also gave the vibrations, and relaxed with its cell in r²SCAN (our DFT code). The gap with vibrations is from one snapshot, so its difference from the gap at rest is noisy. A gap is at Γ. It passes over one filled level for every 20 anions, and up to as many empty ones that are spread over fewer than ten atoms. The optical permittivity is from r²SCAN in VASP.", "check_against_measurements": {"summary": "This method failed its check, against internal photoemission from one group on 12 channels and photoemission from seven groups on silicon. Between channels, a change in the insulator's conduction edge over the channel's valence edge was 0.68 eV off (root mean square), where 0.5 was allowed and predicting no change gives 0.70. A change of insulator was 0.69 eV off for electrons, against 0.64, and 0.87 for holes, against 0.92. Without silica, both were about twice as far off as predicting no change. Against internal photoemission, the conduction edges of insulators other than silica lay 0.5 eV too low on silicon, on average, and 0.5 eV too high on germanium. Barriers for holes were 0.7 eV too high on average, and Al₂O₃'s and HfO₂'s on silicon 0.9 to 2.3 eV too high. Nine of the alloy channels weren't compared, SiGe among them. The channel's gap, which the barrier for electrons subtracts, is unchecked, as are the density, the permittivity and the bonds.", "properties": {}}, "caveats": ["By our own rule, a cell is partly crystallised if its cations' strongest Bragg peak is over half a perfect crystal's. Glassy ones have 0.15 to 0.4 of it, and some lie between.", "The hybrid's gaps of these glasses can miss those of real films by about 2 eV either way. Silica's is 9.9 eV against a measured 8.9 (Afanas'ev and Stesmans, 2000)."], "quench_ps": 13.8, "partly_crystallised": false, "density_g_cm3": 3.155, "optical_permittivity_zz": 3.823, "gap_ev": {"r2scan": 3.745, "hse06": 4.772, "dielectric_dependent_pbe0": 5.634, "dielectric_dependent_pbe0_with_vibrations": 5.473}, "cations": {"Sc": {"anions_around": 5.556, "median_bond_angstrom": 2.121}, "Si": {"anions_around": 4.0, "median_bond_angstrom": 1.677}}, "largest_force_left_ev_angstrom": 0.033, "structure_from_learned_potential": {"lattice_angstrom": [[11.338, 0.0, 0.0], [0.0, 11.338, 0.0], [0.0, 0.0, 11.338]], "sites_fractional": [["O", 0.5715, 0.8352, 0.4772], ["O", 0.4566, 0.7717, 0.0533], ["O", 0.5559, 0.5866, 0.7239], ["Sc", 0.0211, 0.9148, 0.9114], ["N", 0.5405, 0.3192, 0.4083], ["Si", 0.1823, 0.1116, 0.7948], ["Sc", 0.1208, 0.4101, 0.4661], ["O", 0.2831, 0.8606, 0.1986], ["Si", 0.9168, 0.3126, 0.3734], ["Si", 0.1749, 0.3443, 0.9316], ["Si", 0.3971, 0.3035, 0.0997], ["O", 0.4621, 0.4167, 0.1528], ["N", 0.8247, 0.5053, 0.0591], ["N", 0.4231, 0.0128, 0.1286], ["O", 0.1199, 0.4094, 0.646], ["Si", 0.5915, 0.4474, 0.7204], ["Sc", 0.6799, 0.4289, 0.4242], ["Si", 0.4748, 0.9042, 0.3981], ["O", 0.7986, 0.7415, 0.6589], ["Si", 0.2901, 0.8628, 0.7731], ["O", 0.5671, 0.1205, 0.7534], ["Sc", 0.8595, 0.8814, 0.5559], ["Sc", 0.288, 0.314, 0.6556], ["Sc", 0.6702, 0.7314, 0.3328], ["O", 0.8419, 0.8152, 0.3921], ["N", 0.1437, 0.4721, 0.8672], ["O", 0.7794, 0.9051, 0.191], ["O", 0.2054, 0.7791, 0.8556], ["Sc", 0.5134, 0.6863, 0.572], ["O", 0.1392, 0.5801, 0.4448], ["N", 0.7925, 0.1807, 0.7364], ["O", 0.7099, 0.4358, 0.241], ["Sc", 0.8054, 0.3383, 0.1303], ["O", 0.1817, 0.0656, 0.4152], ["N", 0.4838, 0.2218, 0.0141], ["O", 0.231, 0.2455, 0.8405], ["Si", 0.7848, 0.3339, 0.7277], ["N", 0.9356, 0.337, 0.768], ["Sc", 0.6441, 0.1487, 0.3646], ["N", 0.9758, 0.0108, 0.3011], ["O", 0.7354, 0.9565, 0.6811], ["Sc", 0.6278, 0.221, 0.8985], ["N", 0.9415, 0.5701, 0.7558], ["O", 0.2946, 0.3662, 0.4906], ["O", 0.6191, 0.6045, 0.4417], ["Si", 0.9394, 0.7007, 0.6869], ["Sc", 0.7711, 0.8384, 0.8161], ["Sc", 0.4613, 0.5934, 0.1333], ["Sc", 0.7683, 0.0273, 0.0631], ["N", 0.0058, 0.7448, 0.5613], ["O", 0.2671, 0.3487, 0.0441], ["O", 0.9524, 0.8011, 0.7959], ["Si", 0.0371, 0.0819, 0.4225], ["O", 0.6411, 0.1279, 0.1831], ["Sc", 0.229, 0.6236, 0.9352], ["Sc", 0.5118, 0.6963, 0.8785], ["O", 0.3782, 0.1673, 0.5985], ["N", 0.071, 0.8925, 0.0924], ["O", 0.631, 0.6396, 0.1717], ["Si", 0.8412, 0.9402, 0.3128], ["O", 0.1657, 0.1547, 0.6534], ["O", 0.3383, 0.8953, 0.4395], ["O", 0.5007, 0.8314, 0.2709], ["O", 0.1528, 0.1072, 0.1815], ["Sc", 0.9306, 0.1922, 0.9117], ["Sc", 0.1247, 0.2838, 0.1737], ["O", 0.8233, 0.6339, 0.2781], ["O", 0.9369, 0.4486, 0.4182], ["O", 0.3976, 0.5802, 0.9555], ["N", 0.6862, 0.4009, 0.835], ["O", 0.4822, 0.0453, 0.3712], ["Si", 0.151, 0.7969, 0.174], ["O", 0.6447, 0.1301, 0.5479], ["Sc", 0.2794, 0.0297, 0.561], ["O", 0.3715, 0.5745, 0.2829], ["Si", 0.5368, 0.0961, 0.0839], ["O", 0.3528, 0.6677, 0.5441], ["N", 0.0123, 0.2294, 0.4538], ["Si", 0.0348, 0.4547, 0.757], ["O", 0.1868, 0.67, 0.1033], ["O", 0.6927, 0.6991, 0.8955], ["O", 0.0604, 0.2902, 0.0008], ["Si", 0.7531, 0.5598, 0.1772], ["Sc", 0.2003, 0.5849, 0.2744], ["O", 0.9521, 0.304, 0.2305], ["N", 0.041, 0.08, 0.8245], ["Sc", 0.3913, 0.3908, 0.3393], ["N", 0.611, 0.0303, 0.9695], ["Sc", 0.2048, 0.7483, 0.5026], ["O", 0.3449, 0.2397, 0.223], ["O", 0.9464, 0.0928, 0.0758], ["O", 0.7747, 0.2208, 0.9991], ["O", 0.2317, 0.8711, 0.6408], ["O", 0.848, 0.9471, 0.9281], ["Sc", 0.9804, 0.1736, 0.6507], ["Sc", 0.5265, 0.2568, 0.5746], ["Si", 0.4207, 0.8673, 0.15], ["Sc", 0.9695, 0.6626, 0.3976], ["O", 0.7616, 0.017, 0.4003], ["Sc", 0.7948, 0.55, 0.891], ["N", 0.4404, 0.8303, 0.782], ["Si", 0.6888, 0.0906, 0.6766], ["O", 0.7808, 0.2728, 0.3812], ["O", 0.4662, 0.3724, 0.7063], ["O", 0.1758, 0.409, 0.2824], ["Si", 0.0366, 0.0207, 0.1606], ["Sc", 0.3111, 0.0654, 0.268], ["O", 0.9795, 0.0211, 0.5435], ["N", 0.1057, 0.7463, 0.3064], ["Sc", 0.4713, 0.9999, 0.8518], ["N", 0.6902, 0.3883, 0.6148], ["N", 0.2877, 0.0104, 0.817]]}, "structure_after_r2scan": {"lattice_angstrom": [[11.04, 0.023, -0.027], [0.023, 11.387, -0.005], [-0.027, -0.005, 11.528]], "sites_fractional": [["O", 0.5787, 0.8311, 0.4738], ["O", 0.4576, 0.7771, 0.0546], ["O", 0.5557, 0.5865, 0.7247], ["Sc", 0.0289, 0.9107, 0.9078], ["N", 0.5431, 0.32, 0.4035], ["Si", 0.1806, 0.1111, 0.7964], ["Sc", 0.1222, 0.4121, 0.467], ["O", 0.2842, 0.8672, 0.201], ["Si", 0.919, 0.3077, 0.3713], ["Si", 0.176, 0.3461, 0.9305], ["Si", 0.4002, 0.3105, 0.1003], ["O", 0.4636, 0.4237, 0.1543], ["N", 0.8179, 0.4918, 0.0585], ["N", 0.4279, 0.0174, 0.1316], ["O", 0.123, 0.4136, 0.6446], ["Si", 0.5897, 0.4475, 0.7198], ["Sc", 0.691, 0.4295, 0.4245], ["Si", 0.4751, 0.8984, 0.3991], ["O", 0.7903, 0.7418, 0.6574], ["Si", 0.2891, 0.8634, 0.7762], ["O", 0.5615, 0.1143, 0.7565], ["Sc", 0.852, 0.8808, 0.5525], ["Sc", 0.2856, 0.3103, 0.6558], ["Sc", 0.6728, 0.7288, 0.3272], ["O", 0.842, 0.814, 0.3891], ["N", 0.1436, 0.4726, 0.8658], ["O", 0.775, 0.9049, 0.1931], ["O", 0.201, 0.7807, 0.8575], ["Sc", 0.526, 0.6825, 0.5704], ["O", 0.1376, 0.5812, 0.441], ["N", 0.7889, 0.1824, 0.7341], ["O", 0.7092, 0.4362, 0.245], ["Sc", 0.7932, 0.3232, 0.1395], ["O", 0.1862, 0.0613, 0.4138], ["N", 0.4859, 0.227, 0.016], ["O", 0.2303, 0.245, 0.8414], ["Si", 0.7848, 0.3349, 0.7256], ["N", 0.9387, 0.3358, 0.7655], ["Sc", 0.6409, 0.1467, 0.3657], ["N", 0.9749, 0.0125, 0.2998], ["O", 0.7358, 0.9591, 0.6808], ["Sc", 0.6255, 0.223, 0.8934], ["N", 0.9388, 0.5702, 0.7537], ["O", 0.2991, 0.3645, 0.4919], ["O", 0.6267, 0.6021, 0.4395], ["Si", 0.9352, 0.7001, 0.6843], ["Sc", 0.7704, 0.8384, 0.8145], ["Sc", 0.456, 0.5999, 0.134], ["Sc", 0.7724, 0.021, 0.0617], ["N", 0.0027, 0.7446, 0.5609], ["O", 0.2689, 0.3564, 0.0424], ["O", 0.9521, 0.8005, 0.7913], ["Si", 0.0382, 0.0811, 0.4209], ["O", 0.6468, 0.1379, 0.1831], ["Sc", 0.2236, 0.6257, 0.937], ["Sc", 0.5122, 0.6947, 0.8795], ["O", 0.3796, 0.1649, 0.5978], ["N", 0.0707, 0.8962, 0.0918], ["O", 0.6309, 0.6376, 0.1702], ["Si", 0.839, 0.9395, 0.3129], ["O", 0.1663, 0.1504, 0.6566], ["O", 0.3399, 0.8813, 0.4481], ["O", 0.5034, 0.8321, 0.271], ["O", 0.1526, 0.1115, 0.1818], ["Sc", 0.9305, 0.1976, 0.9124], ["Sc", 0.1283, 0.2876, 0.1722], ["O", 0.8286, 0.6312, 0.2722], ["O", 0.9269, 0.4425, 0.4206], ["O", 0.3953, 0.5833, 0.9578], ["N", 0.6854, 0.4005, 0.8316], ["O", 0.4753, 0.0401, 0.3749], ["Si", 0.1509, 0.8008, 0.1751], ["O", 0.6402, 0.1324, 0.549], ["Sc", 0.2839, 0.0266, 0.5587], ["O", 0.3715, 0.5798, 0.2855], ["Si", 0.5408, 0.1027, 0.0849], ["O", 0.3587, 0.6622, 0.5535], ["N", 0.0168, 0.2277, 0.4527], ["Si", 0.0357, 0.4555, 0.7547], ["O", 0.1905, 0.6742, 0.1044], ["O", 0.6962, 0.6976, 0.8959], ["O", 0.0609, 0.292, 0.0004], ["Si", 0.7547, 0.5542, 0.1758], ["Sc", 0.196, 0.5868, 0.2722], ["O", 0.9542, 0.3043, 0.2306], ["N", 0.0352, 0.0792, 0.8236], ["Sc", 0.3905, 0.3959, 0.3379], ["N", 0.6119, 0.0337, 0.9722], ["Sc", 0.2118, 0.7452, 0.5072], ["O", 0.3453, 0.2445, 0.2194], ["O", 0.943, 0.098, 0.0785], ["O", 0.7722, 0.2231, 0.9944], ["O", 0.2325, 0.872, 0.6449], ["O", 0.8513, 0.9382, 0.9313], ["Sc", 0.9763, 0.1656, 0.6524], ["Sc", 0.5234, 0.2651, 0.5671], ["Si", 0.4241, 0.8723, 0.151], ["Sc", 0.9691, 0.6665, 0.3967], ["O", 0.7567, 0.0119, 0.4022], ["Sc", 0.7955, 0.5465, 0.8935], ["N", 0.4426, 0.832, 0.7882], ["Si", 0.683, 0.0913, 0.6761], ["O", 0.7808, 0.2645, 0.3725], ["O", 0.4617, 0.3724, 0.7058], ["O", 0.1793, 0.4095, 0.2846], ["Si", 0.0355, 0.0235, 0.1605], ["Sc", 0.3129, 0.0711, 0.2653], ["O", 0.9778, 0.0198, 0.5389], ["N", 0.105, 0.7485, 0.3042], ["Sc", 0.4703, 0.9985, 0.8601], ["N", 0.6882, 0.3892, 0.6139], ["N", 0.2833, 0.0078, 0.8258]]}, "run_times": ["r²SCAN and HSE06 on the channel's crystal in our DFT code (8 atoms): 227 s on 16 vCPUs (AMD EPYC).", "melt, quench and vibrations of the glass with PET-MAD, 6 runs (112 atoms): 1,580 to 2,376 s each on 4 vCPUs (AMD EPYC, Intel Xeon).", "r²SCAN relaxation of the glass in our DFT code, 6 runs (112 atoms): 109 to 357 s each on 16 vCPUs (AMD EPYC, Intel Xeon).", "levels of the glass in our DFT code, once with HSE06 and twice with dielectric-dependent PBE0, 6 runs (112 atoms): 243 to 431 s each on 16 vCPUs (AMD EPYC, Intel Xeon).", "melt and quench of the insulator on the channel with PET-MAD, 10 runs (238 atoms): 592 to 5,732 s each on 16 vCPUs (AMD EPYC, Intel Xeon).", "r²SCAN relaxation of the stack in our DFT code, 10 runs (238 atoms): 177 to 465 s each on 16 vCPUs (AMD EPYC, Intel Xeon)."]}